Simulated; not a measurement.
{"formula": "Ti3VMo4", "space_group": "Immm", "property": "relaxed structure and formation energy", "method": {"name": "r²SCAN", "program": "dft", "known_error": "On alloys and other crystals with few anions or none in our tests, it missed measured formation enthalpies by 0.05 eV per atom and volumes by 1.5% on average. Its competing phases and elements may have used any of our builds. Put on one zero, their energies agreed within 0.13 meV per atom in nine of ten, but about one magnetic run in fifty ended in another state."}, "notes": ["A learned potential took the relaxation's first steps, and DFT finished it. No distortion of lower symmetry was looked for, except any that an order of spins or orbitals brings, so the crystal may be unstable against one.", "The hull is built from a list of measured and predicted phases of these elements, in the same method. Most of those were relaxed by a learned potential and then loosely by DFT, which in a few left the potential's cell as it was.", "In our tests the cohesive energies of 22 transition metals missed by 0.4 eV per atom on average, and a compound carries its elements' errors in proportion.", "The states at the Fermi level are averaged over about 0.1 eV.", "A label such as Ti1 counts that element's sites, in the structure's order.", "The formation energy is relative to ω-Ti (lower in r²SCAN than its usual form), bcc V and bcc Mo.", "Our list of phases has no other structure of this formula, so none was compared."], "values": {"formation_energy_eV_per_atom": -0.065, "energy_above_hull_meV_per_atom": 57, "cohesive_energy_eV_per_atom": 5.22, "band_gap_eV": 0.0, "states_at_fermi_level_per_eV_per_atom": 1.16, "unenhanced_sommerfeld_coefficient_mJ_per_K2_per_mol_of_atoms": 2.72, "density_g_per_cm3": 7.77, "volume_Å3_per_atom": 15.45, "magnetic_order": "none", "dimensions_of_bonding": 3, "is_polar": false, "nearest_neighbours_Å": {"V–Mo": 2.58, "Ti–Mo": 2.64}, "neighbours": {"Ti1": "8 Mo (4 at 2.64 and 4 at 3.09 Å), 4 V at 2.79 Å and 2 Ti at 3.14 Å", "Ti2": "8 Mo (4 at 2.64 to 2.72 and 4 at 3.16 to 3.19 Å) and 6 Ti (4 at 2.79 and 2 at 3.14 Å)", "V": "8 Mo (4 at 2.58 and 4 at 3.13 Å), 4 Ti at 2.79 Å and 2 V at 3.14 Å", "Mo1": "6 Ti (4 at 2.64 and 2 at 3.16 Å), 6 Mo (4 at 2.80 and 2 at 3.14 Å) and 2 V at 3.13 Å", "Mo2": "2 V at 2.58 Å, 6 Ti (2 at 2.72, 2 at 3.09 and 2 at 3.19 Å) and 6 Mo (4 at 2.80 and 2 at 3.14 Å)"}, "lowest_mixture_of_other_formulas": [{"formula": "Ti3Mo2", "space_group": "R-3m", "share_of_atoms": 0.417, "formation_energy_eV_per_atom": -0.101, "structure_is_by_analogy": true}, {"formula": "TiMo2", "space_group": "I4/mmm", "share_of_atoms": 0.375, "formation_energy_eV_per_atom": -0.147, "structure_is_from": "OQMD"}, {"formula": "V3Mo2", "space_group": "R-3m", "share_of_atoms": 0.208, "formation_energy_eV_per_atom": -0.121, "structure_is_by_analogy": true}], "energy_above_that_mixture_meV_per_atom": 57}, "structure": {"cell": {"a": 3.14, "b": 4.623, "c": 17.035}, "sites": [["Ti", "2a", 0, 0, 0], ["Ti", "4i", 0, 0, 0.2492], ["V", "2c", 0.5, 0.5, 0], ["Mo", "4j", 0.5, 0, 0.1243], ["Mo", "4j", 0.5, 0, 0.3798]], "relaxed_in": "r²SCAN", "before_relaxation": {"source": "a calculated one from the Alexandria database", "space_group": "Immm", "cell": {"a": 3.137, "b": 4.637, "c": 17.182}, "sites": [["Ti", "2a", 0, 0, 0], ["Ti", "4i", 0, 0, 0.2494], ["V", "2c", 0.5, 0.5, 0], ["Mo", "4j", 0.5, 0, 0.1246], ["Mo", "4j", 0.5, 0, 0.3794]]}}, "notes_on_the_results": {"notes": ["No lower state came from starting with parallel or opposed spins."]}, "run_times": {"relaxation_and_ground_state": ["The learned potential PET-OMat, first guess at the structure, which DFT may not use (8 atoms): 9 s on 4 vCPUs (Intel Xeon).", "r²SCAN single point, 20 runs (8 atoms): from 14 s (336 k-points, light settings) to 1.9 min (336 k-points, spin-polarised, light settings) on 4 vCPUs (Intel Xeon), summing to 14 min.", "r²SCAN single point, 7 runs (16 atoms, spin-polarised): from 31 s (168 k-points, light settings) to 96 s (200 k-points, light settings) on 16 vCPUs (Intel Xeon), summing to 7.1 min.", "r²SCAN relaxation, 5 runs: from 12 s (8 atoms, 336 k-points, 6 steps) to 4.1 min (16 atoms, 480 k-points, spin-polarised, 7 steps) on 16 vCPUs (Intel Xeon), summing to 7.5 min.", "r²SCAN single point (32 atoms, 120 k-points, spin-polarised, light settings): 3.4 min on 16 vCPUs (Intel Xeon).", "r²SCAN single point with band energies (8 atoms, 400 k-points, bands at 293 k-points): 13 s on 16 vCPUs (Intel Xeon).", "Together these used 5.8 vCPU-hours."]}}